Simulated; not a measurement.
{"formula": "LiBa2IO6", "space_group": "Fm-3m", "property": "refractive index and optical absorption", "method": {"name": "r²SCAN by independent particles, moved to HSE06's gap, without excitons, local fields, phonons or spin–orbit coupling", "program": "dft", "known_error": "In our tests on 54 crystals with direct gaps over 1.2 eV, it missed the refractive index measured below the gap by 3% on average, while Abbe numbers were about a quarter too high, and absorption near the edge was often only half the measured."}, "notes": ["If p, d or f levels of I form a band edge, spin–orbit coupling mixes them, which can brighten a weak or forbidden transition, though not one that parity forbids.", "The remaining notes are on the crystal's structure and ground state.", "The gap in r²SCAN is typically 20 to 30% too narrow, by our tests."], "structure": {"cell": {"a": 8.199}, "sites": [["Li", "4a", 0, 0, 0], ["Ba", "8c", 0.25, 0.25, 0.25], ["I", "4b", 0.5, 0.5, 0.5], ["O", "24e", 0.2696, 0, 0]], "relaxed_in": "r²SCAN", "starting_structure": "a calculated one from the Materials Project"}, "values": {"refractive_index_at_long_wavelengths": 1.88, "electronic_permittivity": 3.53, "refractive_index_at_589_nm": 1.91, "abbe_number": 47, "onset_of_direct_absorption_at_1_per_μm_eV": 4.94, "onset_above_band_gap_eV": 0.73, "onset_of_direct_absorption_at_10_per_μm_eV": 5.46, "direct_absorption_at_589_nm_per_μm": 0, "efficiency_of_an_ideal_solar_cell_0.5_μm_thick_by_direct_absorption_percent": 0.0}, "ground_state": {"method": "r²SCAN", "program": "dft", "energy_above_hull_meV_per_atom": 0, "magnetic_order": "none"}, "notes_on_the_results": {"notes": ["Every transition is moved up by 1.14 eV, which makes the least direct gap 4.21 eV, as in HSE06. That is also its band gap.", "The transition across r²SCAN's least direct gap, at Γ, is forbidden or nearly so: its Kane energy 2|p|²/m is under 0.01 eV. The first transition at that point whose mean Kane energy is 1 eV or more lies 0.74 eV higher.", "Direct absorption that is under 1 per μm, but can still matter in a thick piece, begins at the least direct gap of 4.21 eV.", "Up to 11 eV, the mean ε₂, smoothed by 0.1 eV, has peaks of 1.2 at 6.1 eV and 8.4 at 10.8 eV.", "The onsets share the error of HSE06's gap. In our tests on crystals other than halides to which it gave 4 to 6 eV, HSE06 missed 14 measured band gaps by 0.4 eV on average, nearly always too narrow, and 28 edges of absorption by as much, either way."]}, "run_times": {"this_property": ["HSE06 single point (10 atoms, 4×4×4 k-mesh): 8 s on 16 vCPUs (AMD EPYC).", "r²SCAN single point with independent-particle optics (10 atoms, 5×5×5 k-mesh, 79 bands, k·p interpolation between the k-points): 18 s on 4 vCPUs (AMD EPYC).", "r²SCAN single point with independent-particle optics (10 atoms, 5×5×5 k-mesh, 1 k-point for the optics, 27 empty bands): 7 s on 4 vCPUs (AMD EPYC).", "Together these used 3.8 vCPU-minutes."]}}